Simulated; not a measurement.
{"formula": "ScMg5", "space_group": "C2/m", "property": "Bader charges", "method": {"name": "r²SCAN, with Bader's analysis of the density", "program": "our DFT code", "known_error": "In our tests on over 100 crystals, our DFT code's and VASP's mean charges of an element differed by 0.01 e in the median, and by about 0.3 e at most, in perchlorates, where our DFT code's match a calculation with all the electrons."}, "notes": ["Sites are numbered by element in the order of the structure's list, and are given only where an element's atoms differ by 0.05 e or more.", "A Bader charge is not an oxidation state: in a salt it's usually smaller, and in an alloy it also counts how the atoms share the space.", "Our own script averages the atoms' charges, and gives any maximum of the density on a bond between two like atoms of a non-metal or metalloid to those atoms.", "Electrons between the atoms, as in an electride, count as an atom's unless the density has a maximum there."], "caution": "The crystal's structure or ground state is in some doubt; see the notes after the results.", "structure": {"cell": {"a": 11.67, "b": 3.612, "c": 6.823, "beta": 107.58}, "sites": [["Sc", "2a", 0, 0, 0], ["Mg", "2c", 0, 0, 0.5], ["Mg", "4i", 0.3293, 0, 0.6669], ["Mg", "4i", 0.3307, 0, 0.1643]], "relaxed_in": "r²SCAN", "starting_structure": "a calculated one from the Alexandria database"}, "values": {"mean_charges_e": {"Sc": 0.84, "Mg": -0.17}, "charges_of_unlike_sites_e": {"Mg1": -0.03, "Mg2": -0.45, "Mg3": 0.04}, "mean_basin_volumes_Å3": {"Sc": 18.9, "Mg": 23.6}}, "ground_state": {"method": "r²SCAN", "program": "our DFT code", "energy_above_hull_meV_per_atom": 23, "magnetic_order": "none"}, "notes_on_the_results": {"notes": ["The remaining notes are on the crystal's structure and ground state.", "Another structure of this formula, one from Alexandria in space group Cmmm, lies 14 meV per atom below the crystal."]}, "run_times": {"this_property": ["Our DFT code, r²SCAN single point with Bader charges (6 atoms, 756 k-points): 31 s on 4 vCPUs (Intel Xeon)."]}}